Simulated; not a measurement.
{"formula": "Cr4OF11", "space_group": "P2", "property": "refractive index and optical absorption", "method": {"name": "r²SCAN+U by independent particles, moved to HSE06's gap, without excitons, local fields, phonons or spin–orbit coupling", "program": "dft", "known_error": "We have no test on magnets, and in our tests on 54 other crystals with direct gaps over 1.2 eV, it missed the refractive index measured below the gap by 3% on average."}, "notes": ["The onsets share the error of HSE06's gap. In our tests on 44 magnetic insulators of 3d metals, HSE06 missed the measured gap, mostly an edge of absorption, by 0.7 eV on average, and was usually too wide.", "Coordinates of k are in the reciprocal axes of the conventional cell.", "The remaining notes are on the crystal's structure and ground state.", "In our tests on five chlorides and bromides, the gap in r²SCAN with a U was up to 1.5 eV too narrow. We have tested no fluoride, whose gap may be several eV too narrow.", "r²SCAN+U can choose the wrong magnetic order, or give one to a crystal that really has none."], "caution": "Some of these results are doubtful; see the notes after them.", "values": {"refractive_index_at_long_wavelengths": 1.75, "electronic_permittivity": 3.08, "refractive_index_at_589_nm": 1.83, "refractive_index_at_589_nm_by_polarisation": {"perpendicular to the bc plane": 1.67, "along b": 1.68, "along c": 2.11}, "birefringence_at_long_wavelengths": 0.306, "birefringence_at_589_nm": 0.434, "abbe_number": null, "onset_of_direct_absorption_at_1_per_μm_eV": 3.05, "onset_above_band_gap_eV": 0.46, "onset_of_direct_absorption_at_10_per_μm_eV": 3.1, "direct_absorption_at_589_nm_per_μm": 0, "efficiency_of_an_ideal_solar_cell_0.5_μm_thick_by_direct_absorption_percent": 4.4}, "structure": {"cell": {"a": 5.251, "b": 4.929, "c": 7.094, "beta": 95.22}, "sites": [["Cr", "2e", 0.0004, 0, 0.2375], ["Cr", "2e", 0.4992, 0.4951, 0.7498], ["O", "1a", 0, 0.126, 0], ["F", "1b", 0, 0.8792, 0.5], ["F", "1c", 0.5, 0.3557, 0], ["F", "1d", 0.5, 0.6328, 0.5], ["F", "2e", 0.1838, 0.6791, 0.1838], ["F", "2e", 0.1845, 0.3106, 0.6853], ["F", "2e", 0.315, 0.1803, 0.3164], ["F", "2e", 0.3152, 0.8107, 0.8175]], "relaxed_in": "r²SCAN+U (U = 1 eV on Cr)", "starting_structure": "a calculated one from the Alexandria database"}, "ground_state": {"method": "r²SCAN+U", "program": "dft", "energy_above_hull_meV_per_atom": 30, "magnetic_order": "ferromagnetic", "kind_of_order_is_decided_in_this_method": false}, "notes_on_the_results": {"notes": ["Every transition is moved up by 1.67 eV, which makes the least direct gap 2.58 eV, as in HSE06. That is also its band gap. The calculated cell is nearly 2 copies of a smaller one, whose bands it folds together, so the least direct gap here may be an indirect gap of that smaller cell.", "The transition across r²SCAN+U's least direct gap, at the zone-boundary point k = (0.5, 0, −0.5) in this cell's folded zone, is forbidden or nearly so: its Kane energy 2|p|²/m is under 0.01 eV. No transition at that point up to 3.0 eV higher has a mean Kane energy of 1 eV.", "Direct absorption that is under 1 per μm, but can still matter in a thick piece, begins at the least direct gap of 2.58 eV.", "Some polarisation reaches 1 per μm at 3.04 eV, and at 3.19 eV all of them do, a spread of 0.15 eV. The first polarisation lies at 6° from c and the last along b, 90° apart.", "Up to 10 eV, the mean ε₂, smoothed by 0.1 eV, has peaks of 2.3 at 3.3 eV, 1.2 at 5.6 eV and 3.8 at 9.6 eV.", "The mean index rises by 0.0904 from 656 to 486 nm, for an Abbe number of 9.2, which doesn't count, since the crystal absorbs at or near those wavelengths.", "Sunlight (AM1.5G) offers 5.2 mA/cm² above the band gap of 2.58 eV, of which a film 500 nm thick on a mirror, with no reflection at its front, absorbs 2.1. With only the radiative loss of a perfect absorber with that gap, a film's efficiency would be 4.4%. That is as uncertain as the absorption near the edge.", "The shift exceeds the gap that it corrects, so the strength of the absorption near the edge is uncertain. Where that absorption is strong, the index is uncertain too, even at long wavelengths. In a magnet one shift for all transitions is crude, and those within an ion's own shell, which colour many such crystals, are missing.", "The remaining notes are on the crystal's structure and ground state.", "The magnetic order is undecided, since the lowest states are too close to rank with confidence."]}, "run_times": {"this_property": ["HSE06 single point with band energies (16 atoms, 48 k-points, bands at 5 k-points, spin-polarised): 55 s on 16 vCPUs (AMD EPYC).", "r²SCAN+U single point with independent-particle optics (16 atoms, 200 k-points, 100-point k-mesh for the optics, 138 bands, k·p interpolation between the k-points, spin-polarised): 58 s on 16 vCPUs (AMD EPYC).", "r²SCAN+U single point with independent-particle optics (16 atoms, 200 k-points, 1 k-point for the optics, 41 empty bands, spin-polarised): 65 s on 16 vCPUs (AMD EPYC).", "Together these used 47 vCPU-minutes."]}}